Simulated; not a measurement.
{"formula": "RbAgC2", "space_group": "P4/mmm", "property": "orbital make-up of the electronic states", "method": {"name": "r²SCAN, with Löwdin's projections of the states", "program": "our DFT code", "known_error": "In our tests on 61 crystals, our DFT code and VASP agreed within 0.05 eV on a centre and 1 point on a share nine times in ten, but another choice of orbitals often changes a share by 10 to 60% of itself, and typically moves a centre by 0.1 eV, or by 0.3 for an early metal's d and 0.7 for a metal's p."}, "notes": ["Our DFT code projects the states on free atoms' orbitals, made orthogonal by Löwdin's method, and our own script averages over energy, so counts and shares are approximate.", "A shell's centre is the mean energy of the middle 80% of its filled states, over all its element's atoms, and its marks are the means around their 10% and 90% points. Its count includes its share of the bonds, so a formally empty shell has one too.", "Energies are from the valence-band top, and states are counted down to −12 eV, or −17 for Rb 4p and C 2p. A shell may have gaps between its marks, so its centre is a mean and needn't be a level. Weight in a distant band can pull a mark far out, and the centre too.", "The shares of the highest filled and the lowest empty state are means over any states that are degenerate with them. Those within 0.3 eV can differ, since a flatter band nearby can outweigh that state.", "These states are calculated without spin–orbit coupling, which would split Rb 4p.", "The remaining notes are on the crystal's structure and ground state.", "In an intermetallic compound, boride, carbide or silicide of a transition metal, the gap in r²SCAN can be too wide as well as too narrow."], "caution": "Some of these results are doubtful; see the notes after them.", "structure": {"cell": {"a": 4.497, "c": 5.293}, "sites": [["Rb", "1a", 0, 0, 0], ["Ag", "1d", 0.5, 0.5, 0.5], ["C", "2h", 0.5, 0.5, 0.1171]], "relaxed_in": "r²SCAN", "starting_structure": "a calculated one from the Materials Cloud three-dimensional crystals database, as copied in the data set Massive Atomic Diversity"}, "values": {"filled_shells": {"Rb 4p": {"electrons_per_atom": 6.0, "centre_eV": -9.71, "lower_mark_eV": -9.9, "upper_mark_eV": -9.6}, "Ag 4d": {"electrons_per_atom": 9.7, "centre_eV": -2.77, "lower_mark_eV": -4.4, "upper_mark_eV": -1.3}, "C 2p": {"electrons_per_atom": 3.3, "centre_eV": -2.05, "lower_mark_eV": -8.1, "upper_mark_eV": -0.4}}, "shares_within_0.3_eV_of_the_valence_band_top_percent": {"C 2p": 73, "Ag 4d": 24, "the rest": 4}, "shares_within_0.3_eV_of_the_conduction_band_bottom_percent": {"C 2p": 46, "Ag 4d": 1, "the rest": 54}, "shares_of_the_highest_filled_state_percent": {"C 2p": 76, "Ag 4d": 22, "the rest": 1}, "shares_of_the_lowest_empty_state_percent": {"C 2p": 51, "the rest": 49}}, "ground_state": {"method": "r²SCAN", "program": "our DFT code", "energy_above_hull_meV_per_atom": 359, "magnetic_order": "none"}, "notes_on_the_results": {"notes": ["The highest energy at which Rb 4p holds most of the states is −9.51 eV, and the next band begins 2.70 eV above that.", "The rest of the states lies in shells that aren't named, such as most elements' outer s, or in no orbital, as between the atoms. At the conduction-band bottom it is so large that the named shells are a poor description. Most metals' empty p shells aren't projected on, so their neighbours' counts and shares take in part of that weight."]}, "run_times": {"this_property": ["Our DFT code, r²SCAN single point with density of states (4 atoms, 180 k-points, 1,859-point k-mesh for the density of states): 10 s on 4 vCPUs (AMD EPYC)."]}}